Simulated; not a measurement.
{"formula": "Cs3ErY2S6", "space_group": "C2/m", "property": "relaxed structure and formation energy", "method": {"name": "r²SCAN+rVV10", "program": "our DFT code"}, "notes": ["A learned potential took the relaxation's first steps, and DFT finished it. No distortion of lower symmetry was looked for, except any that an order of spins or orbitals brings, so the crystal may be unstable against one.", "The hull is built from a list of measured and predicted phases of these elements, in the same method. Most of those were relaxed by a learned potential and then loosely by DFT, which in a few left the potential's cell as it was.", "A label such as Cs1 counts that element's sites, in the structure's order.", "The formation energy is relative to bcc Cs, hcp Er (taken without spin, though weak 5d moments would lower that metal by about 20 meV per atom in r²SCAN with 4f frozen), hcp Y (ferromagnetic in r²SCAN+rVV10, unlike the real metal; the moments lower that metal by about 40 meV per Y atom) and orthorhombic S₈.", "Our list of phases has no other structure of this formula, so none was compared.", "Er is calculated as trivalent, with its 4f electrons held in the core, so their moment and levels are left out. Its PAW file is pslibrary's, regenerated with an added f projector that was set by agreement with VASP.", "Holding 4f in the core leaves false steps in formation energy from one lanthanide to the next. The energy above the hull mostly cancels these steps. A frozen 4f shell overstates the lanthanides' contraction. In our r²SCAN tests against measured cells, insulators' volumes were typically 2% too large with Pr or Nd and 1 to 2% too small with Dy to Tm, against 0.5% too large with Y, La or Lu.", "The gap in r²SCAN+rVV10 is usually too narrow, but the 4f levels that are left out, above all Pr's and Tb's, can really lie inside a wide gap, and make the real one narrower still."], "structure": {"cell": {"a": 7.009, "b": 12.139, "c": 8.35, "beta": 106.25}, "sites": [["Cs", "2a", 0, 0, 0], ["Cs", "4g", 0, 0.3329, 0], ["Er", "2d", 0, 0.5, 0.5], ["Y", "4h", 0, 0.1666, 0.5], ["S", "4i", 0.2303, 0, 0.6828], ["S", "8j", 0.226, 0.3348, 0.6824]], "relaxed_in": "r²SCAN+rVV10", "before_relaxation": {"source": "a calculated one from the Alexandria database", "space_group": "C2/m", "cell": {"a": 7.098, "b": 12.296, "c": 8.402, "beta": 106.34}, "sites": [["Cs", "2a", 0, 0, 0], ["Cs", "4g", 0, 0.3328, 0], ["Er", "2d", 0, 0.5, 0.5], ["Y", "4h", 0, 0.1666, 0.5], ["S", "4i", 0.2297, 0, 0.6815], ["S", "8j", 0.2258, 0.3346, 0.6813]]}}, "values": {"formation_energy_eV_per_atom": -2.177, "energy_above_hull_meV_per_atom": 3, "band_gap_eV": 2.44, "gap_is_direct": false, "least_direct_gap_eV": 2.76, "density_g_per_cm3": 4.56, "volume_Å3_per_atom": 28.42, "magnetic_order_without_4f_moments": "none", "dimensions_of_bonding": 3, "is_polar": false, "nearest_neighbours_Å": {"Er–S": 2.74, "Y–S": 2.76, "Cs–S": 3.45}, "neighbours": {"Cs1": "6 S (4 at 3.45 and 2 at 3.47 Å)", "Cs2": "6 S (4 at 3.45 and 2 at 3.47 Å)", "Er": "6 S at 2.74 Å [ErS₆ octahedron, angles 86 to 94°]", "Y": "6 S (2 at 2.76 and 4 at 2.77 Å) [YS₆ octahedron, angles 85 to 95°]", "S1": "1 Er at 2.74 Å, 2 Y at 2.77 Å and 3 Cs (2 at 3.45 and 1 at 3.47 Å)", "S2": "1 Er at 2.74 Å, 2 Y at 2.76 and 2.77 Å and 3 Cs (2 at 3.45 and 1 at 3.47 Å)"}, "lowest_mixture_of_other_formulas": [{"formula": "CsYS2", "space_group": "P6_3/mmc", "share_of_atoms": 0.667, "formation_energy_eV_per_atom": -2.181, "structure_is_by_analogy": true}, {"formula": "CsErS2", "space_group": "P6_3/mmc", "share_of_atoms": 0.333, "formation_energy_eV_per_atom": -2.178, "structure_is_by_analogy": true}], "energy_above_that_mixture_meV_per_atom": 3}, "notes_on_the_results": {"notes": ["Through its 6 S, Er shares edges with 6 Y. Through its 6 S, Y shares edges with 3 Er and 3 Y. That count leaves out Cs.", "No moments survive from a start with parallel spins.", "The band gap is indirect, from Γ to the zone-boundary point k = (0.5, 0.5, −0.5). The least direct gap lies at a point near k = (0.5, 0.39, −0.5). Here k is in the reciprocal axes of the conventional cell."], "on_the_method": {"known_error": "On compounds with a large volume per atom in our tests, it missed measured formation enthalpies by 0.06 eV per atom and volumes by 1.7% on average. Its competing phases and elements may have used any of our builds. Put on one zero, their energies agreed within 0.13 meV per atom in nine of ten, but about one magnetic run in fifty ended in another state."}}, "run_times": {"relaxation_and_ground_state": ["The learned potential PET-OMat, first guess at the structure, which DFT may not use (12 atoms): 14 s on 4 vCPUs (AMD EPYC).", "Our DFT code, r²SCAN+rVV10 single point (12 atoms, 30 k-points, spin-polarised): 23 s on 4 vCPUs (Intel Xeon).", "Our DFT code, r²SCAN+rVV10 single point (12 atoms, 108 k-points): 10 s on 16 vCPUs (Intel Xeon).", "Our DFT code, r²SCAN+rVV10 relaxation (12 atoms, 30 k-points, 4 steps): 11 s on 16 vCPUs (Intel Xeon).", "Our DFT code, r²SCAN+rVV10 single point with band energies, 3 runs (12 atoms, 30 k-points): from 9 s (bands at 77 k-points) to 20 s (bands at 51 k-points) on 16 vCPUs (Intel Xeon), summing to 38 s.", "Together these used 18 vCPU-minutes."]}}